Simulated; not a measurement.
{"material": "rutile TiO₂ with 2 Al for Ti and 1 O vacancy in 24 formula units, in the lowest arrangement found, stress-free", "wanted": "its energy against competing phases", "series": ["rutile TiO₂ with n times 2 Al for Ti and 1 O vacancy, in the lowest arrangement found, stress-free: the share changes", "rutile TiO₂ with 2 M for Ti and 1 O vacancy in 24 formula units, in the lowest arrangement found, stress-free: M changes"], "method": "Plane-wave PAW DFT in VASP 6.6.1 (a patched build, r10), at 0 K and without spin, in a neutral periodic cell, Ti₂₂Al₂O₄₇. It has a cutoff of 600 eV, mostly the GW potentials, a correction for Pulay stress, and 4 k-points, moved a quarter of a step off Γ. The learned potential PET-MAD relaxed all 100 distinct arrangements of the added and missing atoms. It then searched for distortions from 222 shaken starts, and PBEsol relaxed its lowest 7 minima and went on from the lowest. The arrangements had two searches, of which the second and longer favoured symmetric ones, and replaced the first only if PBEsol put it 3 meV per formula unit lower. Each functional relaxed the atoms and the lattice itself, and went on downhill wherever a vibration at Γ was unstable, alone or with a strain, whose stiffness was taken from the learned potential. So only distortions with this cell's period were tried. Each other phase has its own search and relaxations, in a cell and on a k-mesh of its own. The corundum cell had no test of its vibrations in DFT. HSE06's energies are for the r²SCAN+rVV10 structures, as PBEsol's on a fine k-mesh plus the hybrid's change from it on a coarse one.", "definitions": "A formula unit is that of the undoped host, TiO₂, with its share of any added or missing atoms. Energies have no zero-point or thermal part, and no surfaces. A cell's framework is the bonds of the cations on Ti's sites, up to 1.3 times each one's mean length. The cell counts as its phase while it keeps most of the ideal framework's bonds, gains few others, and keeps roughly its shape, so it may be tilted, distorted, or rebuilt around a dopant. Coordinations are Hoppe's effective ones. Other compounds of these elements, which weren't tried, may lie lower.", "known_errors": ["Against measurements, where the first method is judged by marks that were set beforehand.", "The enthalpy from undoped rutile to anatase, brookite and α-PbO₂-type TiO₂, in r²SCAN+rVV10, PBEsol, the LDA and HSE06: 3 changes are off by 169%, 287%, 240% and 305% of their mean size (mark 50%); the sign is right in 0, 0, 0 and 0 of 3 (mark 100%). That misses.", "No energy of splitting has a check against measurements.", "Every method here puts undoped anatase, brookite and α-PbO₂-type TiO₂ below rutile, though all three are measured to lie above it.", "In four cases, finer k-meshes moved these energies by up to 1.5 meV per formula unit (6% of that difference), and HSE06's by up to 4 meV (1% of that one).", "A doped cell is one arrangement, and not an average over them. So the arrangement, and the cell's shape, can decide the sign of a change, and of a trend with the share.", "The learned potential slightly favours polar forms. Of the first 135 cells that were searched again from another seed, two ended lower, by 1 and 4 meV per formula unit. "], "a_formula_unit_could_split_into": {"rutile TiO₂": 0.917, "corundum Al₂O₃": 0.042}, "the anatase phase's energy over the rutile one's, in meV per formula unit": {"r²SCAN+rVV10": -2.9, "PBEsol": -56.4, "LDA": -26.4, "HSE06": -94.6, "methods_agree_on_the_sign": "yes"}, "its energy over the compounds into which it could split, in meV per formula unit": {"r²SCAN+rVV10": 80.0, "PBEsol": 67.4, "LDA": 78.7, "HSE06": 68.7, "methods_agree_on_the_sign": "yes"}, "changes": {"from": "rutile TiO₂, stress-free", "the anatase phase's energy over the rutile one's, in meV per formula unit": {"r²SCAN+rVV10": 1.4, "PBEsol": 6.4, "LDA": 8.2, "HSE06": -3.3, "methods_agree_on_the_sign": "no"}}, "each_phase_in_r²SCAN+rVV10": {"rutile": {"space_group": "Amm2", "a_b_c_A": [4.572, 4.572, 2.949], "volume_per_formula_unit_A3": 30.82, "mean_bond_A_and_coordination": {"Al": [1.912, 6.0], "Ti": [1.941, 5.7]}, "framework's_bonds": {"ideal": 141, "lost": 0, "new": 0}, "largest_shift_from_an_ideal_site_A": 0.35, "HSE06_gap_eV": 3.48}, "anatase": {"space_group": "P2/m", "a_b_c_A": [3.8, 3.741, 9.575], "volume_per_formula_unit_A3": 34.03, "mean_bond_A_and_coordination": {"Ti": [1.938, 5.8], "Al": [1.84, 4.9]}, "framework's_bonds": {"ideal": 141, "lost": 1, "new": 0}, "largest_shift_from_an_ideal_site_A": 1.22, "HSE06_gap_eV": 3.84}, "rutile TiO₂": {"space_group": "P4_2/mnm", "a_b_c_A": [4.584, 4.584, 2.951], "volume_per_formula_unit_A3": 31.0, "mean_bond_A_and_coordination": {"Ti": [1.954, 6.0]}, "framework's_bonds": {"ideal": 48, "lost": 0, "new": 0}, "largest_shift_from_an_ideal_site_A": 0.0, "HSE06_gap_eV": 3.4}, "corundum Al₂O₃": {"space_group": "R-3c", "a_b_c_A": [4.75, 4.75, 12.963], "volume_per_formula_unit_A3": 42.21, "mean_bond_A_and_coordination": {"Al": [1.899, 5.8]}, "framework's_bonds": {"ideal": 24, "lost": 0, "new": 0}, "largest_shift_from_an_ideal_site_A": 0.0, "HSE06_gap_eV": 8.2}}, "run_times": ["a search with the learned potential PET-MAD, 4 runs (10 to 71 atoms): 32 to 895 s each on 16 vCPUs (AMD EPYC).", "a search with the learned potential PET-MAD, 2 runs (71 atoms): 602 to 948 s each on 32 vCPUs (AMD EPYC).", "PBEsol relaxation in VASP, 22 runs (71 atoms): 489 to 1,353 s each on 32 vCPUs (AMD EPYC, Intel Xeon).", "PBEsol forces on displaced atoms in VASP, 37 runs (71 atoms): 1,854 to 3,781 s each on 32 vCPUs (AMD EPYC, Intel Xeon).", "r²SCAN+rVV10 relaxation in VASP, 3 runs (71 atoms): 2,085 to 3,081 s each on 32 vCPUs (AMD EPYC, Intel Xeon).", "PBEsol permittivity and Born charges by perturbation theory in VASP, 3 runs (71 atoms): 4,459 to 8,646 s each on 32 vCPUs (AMD EPYC).", "r²SCAN+rVV10 forces on displaced atoms in VASP, 15 runs (71 atoms): 961 to 3,132 s each on 32 vCPUs (AMD EPYC, Intel Xeon).", "r²SCAN+rVV10 relaxation under constant forces in VASP, 3 runs (71 atoms): 2,858 to 3,511 s each on 32 vCPUs (AMD EPYC, Intel Xeon).", "r²SCAN+rVV10 levels on a fine mesh in VASP (71 atoms): 2,722 s on 32 vCPUs (AMD EPYC).", "PBEsol relaxation under constant forces in VASP, 5 runs (71 atoms): 1,059 to 1,379 s each on 32 vCPUs (AMD EPYC, Intel Xeon).", "PBEsol levels on a fine mesh in VASP, 3 runs (71 atoms): 1,288 to 2,345 s each on 32 vCPUs (AMD EPYC).", "LDA relaxation in VASP, 3 runs (71 atoms): 1,262 to 1,692 s each on 32 vCPUs (AMD EPYC).", "LDA forces on displaced atoms in VASP, 9 runs (71 atoms): 649 to 2,562 s each on 32 vCPUs (AMD EPYC, Intel Xeon).", "LDA permittivity and Born charges by perturbation theory in VASP (71 atoms): 4,639 s on 32 vCPUs (AMD EPYC).", "LDA relaxation under constant forces in VASP, 2 runs (71 atoms): 1,153 to 1,208 s each on 32 vCPUs (AMD EPYC).", "LDA levels on a fine mesh in VASP (71 atoms): 2,278 s on 32 vCPUs (AMD EPYC).", "HSE06 single point in VASP, 4 runs (10 to 71 atoms): 59 to 5,129 s each on 32 vCPUs (AMD EPYC, Intel Xeon).", "dielectric-dependent hybrid single point in VASP (71 atoms): 4,239 s on 32 vCPUs (AMD EPYC).", "PBEsol relaxation in VASP, 6 runs (10 to 24 atoms): 11 to 577 s each on 16 vCPUs (AMD EPYC, Intel Xeon).", "PBEsol forces on displaced atoms in VASP, 8 runs (24 atoms): 512 to 931 s each on 16 vCPUs (AMD EPYC, Intel Xeon).", "r²SCAN+rVV10 relaxation in VASP, 2 runs (10 to 24 atoms): 203 to 1,492 s each on 16 vCPUs (AMD EPYC).", "PBEsol permittivity and Born charges by perturbation theory in VASP (24 atoms): 1,226 s on 16 vCPUs (AMD EPYC).", "r²SCAN+rVV10 forces on displaced atoms in VASP, 2 runs (24 atoms): 730 to 773 s each on 16 vCPUs (Intel Xeon).", "LDA relaxation in VASP, 2 runs (10 to 24 atoms): 18 to 877 s each on 16 vCPUs (AMD EPYC, Intel Xeon).", "LDA forces on displaced atoms in VASP (24 atoms): 286 s on 16 vCPUs (Intel Xeon).", "PBEsol levels on a fine mesh in VASP, 2 runs (10 to 24 atoms): 49 to 295 s each on 16 vCPUs (AMD EPYC, Intel Xeon)."]}